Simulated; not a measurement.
{"formula": "Na2MnRh2Se6", "space_group": "C2/m", "property": "magnetocrystalline anisotropy and orbital moments", "method": {"name": "r²SCAN with spin–orbit coupling, in the projected form, by second variation", "program": "dft", "known_error": "On insulators with first-row d³ or high-spin d⁵ ions in our tests, it missed the measured anisotropy by up to 0.35 meV per magnetic atom. On eight of those in the DFT code, second variation missed by up to 0.13 meV, which was half of that crystal's measured value, and gave the wrong sign for one with a tiny anisotropy. r²SCAN has no unique form for spins that can tilt. On 60 random magnets with small cells, in the DFT code but with older PAW data and coarser k-meshes, the spin–orbit part in its multicollinear form, which we trust less, differed from the projected form's by a median of 21%, and had the other sign for 6. In the projected form, second variation came within 10% of self-consistent runs for 56 of the 58 of those that had both."}, "notes": ["These values belong to the calculated collinear order, which may well not be the real one, and another order would have others.", "The anisotropy is for 0 K, and includes the dipolar energy. We haven't tested the orbital moments against measurements.", "An element's sites are numbered as they come in the structure.", "The remaining notes are on the crystal's structure and ground state.", "r²SCAN can choose the wrong magnetic order, or give one to a crystal that really has none."], "caution": "The crystal's structure or ground state is in some doubt; see the notes after the results.", "values": {"anisotropy_constant_MJ_per_m3": 0.021, "anisotropy_energy_meV_per_magnetic_atom": 0.032, "easy_axis": "[1 −0.44 0.27]", "hard_axis": "[−0.18 −0.13 1]", "direction_is_clear_of_the_known_error": false, "orbital_moments_μB": {"spins along [1 −0.44 0.27]": {"Mn": 0.026, "Rh": 0.004, "Se1": 0.006, "Se2": 0.005}, "spins along [1 0.69 0.59]": {"Mn": 0.026, "Rh": 0.0, "Se1": 0.007, "Se2": 0.004}}}, "structure": {"cell": {"a": 6.398, "b": 11.099, "c": 7.16, "beta": 107.42}, "sites": [["Na", "4g", 0, 0.1656, 0], ["Mn", "2c", 0, 0, 0.5], ["Rh", "4h", 0, 0.3322, 0.5], ["Se", "4i", 0.2675, 0, 0.3066], ["Se", "8j", 0.231, 0.1667, 0.692]], "relaxed_in": "r²SCAN", "starting_structure": "a calculated one from the Alexandria database"}, "ground_state": {"method": "r²SCAN", "program": "dft", "energy_above_hull_meV_per_atom": 23, "magnetic_order": "antiferromagnetic"}, "notes_on_the_results": {"notes": ["In the calculated order, spins are opposed in 2/3 of the Mn–Mn pairs at 6.40 Å and in none at 7.16 Å. The real crystal's pattern can be another.", "Spin–orbit coupling is added to the collinear state by second variation. In r²SCAN the spin moments within atomic spheres are Mn ±3.30, Se1 ±0.06, Se2 ±0.06 μB. Without spin–orbit coupling, and on a rough k-mesh, the gap is about 0.7 eV.", "The easiest direction comes out as [1 −0.44 0.27]. Spins along [1 0.69 0.59] cost 0.0324 meV per magnetic atom more, and along [−0.18 −0.13 1], the hardest, 0.1259. The barrier between the first two is K = 0.0214 MJ/m³, to within about 0.0001 from the k-points and their smearing. K is less than semilocal functionals usually miss by in an insulator, so which direction is easier isn't settled. The order has less symmetry than the crystal, and this is for the domain whose spins are reversed by the shortest step along [1 −1 0] and kept by that along [110].", "In meV per magnetic atom, the energy along [1 0.69 0.59] less that along [1 −0.44 0.27] is made of +0.042 from spin–orbit coupling in second variation and −0.010 from the dipolar fields between the atoms (without a sample's shape). Half the change in each element's spin–orbit energy is Na +0.000, Mn −0.008, Rh −0.030, Se +0.080. That splits what two elements cause together equally between them, and would add up to the first part if second order were exact.", "Orbital moments are means over a site's atoms, projected on orthogonalised (Löwdin) atomic orbitals, in second variation, and positive where parallel to the atom's spin.", "The dipolar part is summed over the spin density of the run without spin–orbit coupling. It leaves out each atom's field on itself, taking an atom to be all the points that lie nearest to it.", "In its projected form, r²SCAN sees the spin density only along the direction that is being tested, so a tilt of the spins away from that direction has no exchange field.", "The finest k-mesh has 288 points, with a smearing of 0.05 eV. The directions are compared by their free energies at that smearing. The PAW data and the cutoff, of 528 eV, are the defaults of the DFT code.", "The remaining notes are on the crystal's structure and ground state.", "Without a U, the gap in r²SCAN of a compound with moments on an open d shell can be several times too narrow."]}, "run_times": {"this_property": ["r²SCAN single point (22 atoms, 36 k-points, spin-polarised): 29 s on 8 vCPUs (Intel Xeon).", "NumPy and SciPy, dipolar sum over the spin density: 10 s on 8 vCPUs (Intel Xeon).", "r²SCAN single point with force-theorem magnetic anisotropy, continued from the converged state, 2 runs (22 atoms, 36 k-points, spin-polarised): 2.0 min and 7.7 min (288-point k-mesh for the non-self-consistent bands) on 8 vCPUs (Intel Xeon).", "Together these used 83 vCPU-minutes."]}}